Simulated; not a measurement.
{"formula": "Li2Mn3O7", "space_group": "P-1", "property": "electric field gradients and quadrupole couplings", "method": {"name": "r²SCAN+U (U = 1.7 eV on Mn)", "program": "dft", "known_error": "In our tests on 74 crystals, none a known magnet or with a U, 83 quadrupole couplings lay typically 10% from the measured ones, but small ones can be far off, and in four salts with nearly degenerate d orbitals Fe's Mössbauer splittings were mostly 1.6 to 3 times too large."}, "notes": ["The gradients are for atoms at rest. Vzz is the tensor's principal value of largest size. A coupling is the size of eQVzz/h, for the isotope's tabulated quadrupole moment Q (Stone, IAEA, INDC(NDS)-0833, 2021). A site's number counts its element's sites in the structure's order.", "The gradients are those of the magnetic state, whose order, uneven filling of the orbitals or slight distortion can give a site a gradient or an asymmetry that the structure's symmetry forbids. Where it makes a site's atoms differ, the largest is given. An NQR line leaves out the hyperfine field of that order, which would split it.", "The remaining notes are on the crystal's structure and ground state.", "In our tests on oxides, the gap in r²SCAN with a U missed measured ones by 0.5 eV on average, and was about as often too wide as too narrow.", "r²SCAN+U can choose the wrong magnetic order, or give one to a crystal that really has none."], "caution": "Some of these results are doubtful; see the notes after them.", "values": {"sites": {"Li1": {"Vzz_1e21_V_per_m2": 0.066, "asymmetry": 0.46, "isotope": "7Li", "quadrupole_coupling_size_MHz": 0.064, "highest_NQR_line_MHz": 0.033}, "Li2": {"Vzz_1e21_V_per_m2": -0.035, "asymmetry": 0.22, "isotope": "7Li", "quadrupole_coupling_size_MHz": 0.034, "highest_NQR_line_MHz": 0.017}, "Mn1": {"Vzz_1e21_V_per_m2": 2.68, "asymmetry": 0.19, "Vzz_axis": "at 75° to its shortest bond (to O)", "isotope": "55Mn", "quadrupole_coupling_size_MHz": 21.4, "highest_NQR_line_MHz": 6.36}, "Mn2": {"Vzz_1e21_V_per_m2": 2.78, "asymmetry": 0.86, "Vzz_axis": "at 70° to its shortest bond (to O)", "isotope": "55Mn", "quadrupole_coupling_size_MHz": 22.2, "highest_NQR_line_MHz": 6.0}, "Mn3": {"Vzz_1e21_V_per_m2": 3.18, "asymmetry": 0.6, "Vzz_axis": "at 82° to its shortest bond (to O)", "isotope": "55Mn", "quadrupole_coupling_size_MHz": 25.4, "highest_NQR_line_MHz": 7.17}, "O1": {"Vzz_1e21_V_per_m2": -8.89, "asymmetry": 0.39, "isotope": "17O", "quadrupole_coupling_size_MHz": 5.5, "highest_NQR_line_MHz": 1.6}, "O2": {"Vzz_1e21_V_per_m2": -9.65, "asymmetry": 0.41, "isotope": "17O", "quadrupole_coupling_size_MHz": 5.97, "highest_NQR_line_MHz": 1.74}, "O3": {"Vzz_1e21_V_per_m2": -2.45, "asymmetry": 0.33, "isotope": "17O", "quadrupole_coupling_size_MHz": 1.52, "highest_NQR_line_MHz": 0.446}, "O4": {"Vzz_1e21_V_per_m2": -3.52, "asymmetry": 0.12, "isotope": "17O", "quadrupole_coupling_size_MHz": 2.18, "highest_NQR_line_MHz": 0.652}, "O5": {"Vzz_1e21_V_per_m2": -3.59, "asymmetry": 0.1, "isotope": "17O", "quadrupole_coupling_size_MHz": 2.22, "highest_NQR_line_MHz": 0.665}, "O6": {"Vzz_1e21_V_per_m2": -8.66, "asymmetry": 0.41, "isotope": "17O", "quadrupole_coupling_size_MHz": 5.36, "highest_NQR_line_MHz": 1.56}, "O7": {"Vzz_1e21_V_per_m2": -2.9, "asymmetry": 0.17, "isotope": "17O", "quadrupole_coupling_size_MHz": 1.8, "highest_NQR_line_MHz": 0.536}}}, "structure": {"cell": {"a": 5.913, "b": 6.406, "c": 7.513, "alpha": 104.05, "beta": 111.72, "gamma": 104.92}, "sites": [["Li", "2i", 0.2216, 0.2224, 0.0687], ["Li", "2i", 0.2194, 0.3475, 0.5323], ["Mn", "2i", 0.1423, 0.6421, 0.2218], ["Mn", "2i", 0.2828, 0.7765, 0.9219], ["Mn", "2i", 0.4197, 0.9208, 0.641], ["O", "2i", 0.0764, 0.3604, 0.2566], ["O", "2i", 0.0831, 0.7884, 0.4308], ["O", "2i", 0.2107, 0.9122, 0.1433], ["O", "2i", 0.2147, 0.5072, 0.9907], ["O", "2i", 0.3483, 0.0528, 0.8619], ["O", "2i", 0.3967, 0.6747, 0.7301], ["O", "2i", 0.4963, 0.2034, 0.5746]], "relaxed_in": "r²SCAN+U (U = 1.7 eV on Mn)", "starting_structure": "a calculated one from the Materials Project"}, "ground_state": {"method": "r²SCAN+U", "program": "dft", "energy_above_hull_meV_per_atom": 18, "magnetic_order": "ferromagnetic", "kind_of_order_is_decided_in_this_method": false}, "notes_on_the_results": {"notes": ["By Löwdin's projections, Mn1's d orbitals hold 4.99 electrons, and dxy + dx²−y² − (dxz + dyz)/2 − dz² is +0.05, with z along the axis of Vzz; Mn2's d orbitals hold 4.99 electrons, and dxy + dx²−y² − (dxz + dyz)/2 − dz² is +0.04, with z along the axis of Vzz; Mn3's d orbitals hold 4.98 electrons, and dxy + dx²−y² − (dxz + dyz)/2 − dz² is +0.06, with z along the axis of Vzz. These counts move charge from anions to cations, so they compare only between sites with like neighbours, and to about 0.03 electron. A positive imbalance makes Vzz more positive, but uneven p orbitals, which aren't counted, often outweigh it.", "Where the asymmetry is near 1, Vzz's sign and axis say little.", "The remaining notes are on the crystal's structure and ground state.", "The magnetic order is undecided, since the lowest states are too close to rank with confidence.", "The gap depends on the order: in r²SCAN+U and on the same k-points, another state, with opposed spins and no net moment, has a gap that is 0.21 eV wider."]}, "run_times": {"this_property": ["r²SCAN+U single point with electric field gradients (24 atoms, 240 k-points, spin-polarised): 2.6 min on 16 vCPUs (Intel Xeon).", "r²SCAN+U single point (24 atoms, 240 k-points, spin-polarised): 2.9 min on 16 vCPUs (Intel Xeon).", "Together these used 88 vCPU-minutes."]}}